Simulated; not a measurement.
{"formula": "CsAuSe2S", "space_group": "C2/c", "property": "refractive index and optical absorption", "method": {"name": "r²SCAN+rVV10 by independent particles, moved to HSE06's gap, without excitons, local fields, phonons or spin–orbit coupling", "program": "dft", "known_error": "In our tests on 54 crystals with direct gaps over 1.2 eV, it missed the refractive index measured below the gap by 3% on average, while Abbe numbers were about a quarter too high, and absorption near the edge was often only half the measured."}, "notes": ["Local fields, which are strong in a molecule or a molecular ion, would lower the index most along its bonds, and can halve the birefringence. If p, d or f levels of Au form a band edge, spin–orbit coupling mixes them, which can brighten a weak or forbidden transition, though not one that parity forbids, and can shrink the spread between polarisations.", "The onsets share the error of HSE06's gap. In our tests on 150 semiconductors to which it gave 1 to 4 eV, HSE06 missed the measured gap by 0.3 eV on average, and was up to about 1 eV too narrow in ionic ones.", "Coordinates of k are in the reciprocal axes of the conventional cell.", "The remaining notes are on the crystal's structure and ground state.", "The gap in r²SCAN+rVV10 is typically 20 to 30% too narrow, by our tests."], "caution": "Some of these results are doubtful; see the notes after them.", "values": {"refractive_index_at_long_wavelengths": 2.49, "electronic_permittivity": 6.22, "refractive_index_at_589_nm": 2.81, "refractive_index_at_589_nm_by_polarisation": {"along b": 2.67, "at 14° from c": 2.68, "at 37° from a": 3.05}, "birefringence_at_long_wavelengths": 0.28, "birefringence_at_589_nm": 0.377, "abbe_number": null, "onset_of_direct_absorption_at_1_per_μm_eV": 2.35, "onset_above_band_gap_eV": 0.27, "onset_of_direct_absorption_at_10_per_μm_eV": 2.64, "direct_absorption_at_589_nm_per_μm": 0, "efficiency_of_an_ideal_solar_cell_0.5_μm_thick_by_direct_absorption_percent": 13.3}, "structure": {"cell": {"a": 6.369, "b": 13.63, "c": 7.556, "beta": 113.27}, "sites": [["Cs", "4e", 0, 0.1563, 0.25], ["Au", "4e", 0, 0.4265, 0.25], ["Se", "8f", 0.2219, 0.412, 0.0553], ["S", "4e", 0, 0.8114, 0.25]], "relaxed_in": "r²SCAN+rVV10", "starting_structure": "a calculated one, made by putting other elements into a structure from the Materials Project or the Crystallography Open Database and relaxing it with the learned potential PET-OMat"}, "ground_state": {"method": "r²SCAN+rVV10", "program": "dft", "energy_above_hull_meV_per_atom": 30, "magnetic_order": "none"}, "notes_on_the_results": {"notes": ["Every transition is moved up by 0.59 eV, which makes the least direct gap 2.33 eV, as in HSE06. The band gap in HSE06 is 2.09 eV, and without phonons nothing is absorbed between the two.", "The transition across r²SCAN+rVV10's least direct gap, at a point near k = (0.43, 0.92, −0.34), is weak: its Kane energy 2|p|²/m is 0.25 eV, as a mean over polarisations. The first transition at that point whose mean Kane energy is 1 eV or more lies 1.41 eV higher.", "Some polarisation reaches 1 per μm at 2.33 eV, and at 2.42 eV all of them do, a spread of 0.09 eV. The first polarisation lies along b and the last at 20° from c, 90° apart.", "Up to 9 eV, the mean ε₂, smoothed by 0.1 eV, has peaks of 7.9 at 4.3 eV and 7.3 at 6.4 eV.", "The mean index rises by 0.4360 from 656 to 486 nm, for an Abbe number of 4.1, which doesn't count, since the crystal absorbs at or near those wavelengths.", "Sunlight (AM1.5G) offers 12.8 mA/cm² above the band gap of 2.09 eV, of which a film 500 nm thick on a mirror, with no reflection at its front, absorbs 8.1 by direct transitions. With only the radiative loss of a perfect absorber with that gap, a film's efficiency would be 13.3%.", "Spin–orbit coupling, which is left out, narrows the least direct gap by 0.07 eV, and may move the onsets by as much."]}, "run_times": {"this_property": ["HSE06 single point with band energies (10 atoms, 36 k-points, bands at 4 k-points): 32 s on 16 vCPUs (Intel Xeon).", "r²SCAN+rVV10 single point with independent-particle optics (10 atoms, 60 k-points, 120 bands, k·p interpolation between the k-points): 2.5 min on 4 vCPUs (Intel Xeon).", "r²SCAN+rVV10 single point with independent-particle optics (10 atoms, 60 k-points, 1 k-point for the optics, 20 empty bands): 94 s on 4 vCPUs (Intel Xeon).", "Together these used 25 vCPU-minutes."]}}